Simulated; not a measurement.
{"formula": "Sn3O4", "space_group": "P2_1/c", "property": "self-trapping of a carrier as a small polaron", "of": {"carrier": "hole"}, "method": {"name": "r²SCAN+rVV10 supercell at one k-point, searched from several distortions in PBEsol, with the carrier's self-interaction avoided by taking its energy from an orbital of the distorted, neutral cell and its forces from a run with a twentieth of it", "program": "VASP 6.6.1, with our DFT code for the permittivities", "known_error": "In 34 cases in oxides and halides, of which only three were free holes, it agreed with measurement on whether a carrier traps itself."}, "notes": ["A starting distortion around a single atom was calculated for Sn and O.", "The values leave out spin–orbit coupling.", "The remaining notes are on the crystal's structure and ground state.", "The gap in r²SCAN+rVV10 is typically 20 to 30% too narrow, by our tests."], "structure": {"cell": {"a": 8.142, "b": 4.843, "c": 5.751, "beta": 94.85}, "sites": [["Sn", "2a", 0, 0, 0], ["Sn", "4e", 0.3263, 0.0018, 0.7091], ["O", "4e", 0.0965, 0.1975, 0.7245], ["O", "4e", 0.2313, 0.6802, 0.5028]], "relaxed_in": "r²SCAN+rVV10", "starting_structure": "a calculated one from the Materials Cloud three-dimensional crystals database, as copied in the data set Massive Atomic Diversity"}, "values": {"trapping_energy_eV": 0.0}, "ground_state": {"method": "r²SCAN+rVV10", "program": "our DFT code", "energy_above_hull_meV_per_atom": 25, "magnetic_order": "none"}, "notes_on_the_results": {"notes": ["The supercell has 56 atoms, and its images lie 9.7 Å apart. In that cell, at one mean-value k-point, away from Γ, VASP relaxed four starting distortions with PBEsol, in which none bound the hole, and then the likeliest of them with r²SCAN+rVV10. In r²SCAN+rVV10, at that k-point, the undistorted cell's highest filled orbital is 64% on Sn and 36% on O, counting only what lies within spheres about the atoms.", "No self-trapped hole was found. From the likeliest starting structure it spread too far to count as localised in both functionals, even when the forces that it exerts on the atoms were artificially increased. So the trapping energy is given as 0. A large polaron, wider than the cell, isn't ruled out."]}, "run_times": {"this_property": ["Our DFT code, r²SCAN single point, 2 runs (14 atoms): 6 s (48 k-points) and 15 s (160 k-points) on 4 vCPUs.", "Our DFT code, r²SCAN single point with band energies, 3 runs (14 atoms, 48 k-points): from 7 s (bands at 24 k-points) to 20 s (bands at 97 k-points) on 4 vCPUs, summing to 36 s.", "Our DFT code, r²SCAN DFPT Γ-point phonons, permittivity and Born charges with their ground state (14 atoms, 72 k-points, further k-points of its own for the field's response): 45 s on 16 vCPUs (AMD EPYC).", "pydefect, finite-size charge corrections: 2 s on 4 vCPUs (AMD EPYC)."]}}